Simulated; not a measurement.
{"formula": "BiB3O6", "space_group": "Pca2_1", "property": "point defect", "of": {"defect": "Bi vacancy"}, "method": {"name": "HSE06 supercell at one k-point, with the atoms held where r²SCAN left them after a search in PBEsol, and corrected for its size", "program": "VASP 6.6.1, with our DFT code for the band gap and the permittivities, and pydefect 0.10.1 for the correction", "known_error": "This sort of defect wasn't checked systematically, but donors' levels deeper than 0.1 eV were 0.3 eV from measured ones on average, and anion vacancies' 0.5 eV; it binds localised holes less deeply than our study in r²SCAN, by up to 2 eV in the widest gaps."}, "notes": ["Charges from +3 to −3 were calculated, in a supercell of 160 atoms whose images lie 8.9 Å apart. There, at one mean-value k-point, away from Γ, VASP relaxed 59 defect structures with PBEsol, and then, with r²SCAN, the best at each charge that the defect held. A relaxation stops, often at its first step in the second functional, once it is predicted to gain under 4 meV more in the first or 8 meV in the second, and that gain is counted. One that runs out of steps may have up to 50 meV left. The size correction (after Kumagai and Oba) uses a static permittivity of 16 to 27 by axis.", "Each charge's spin was chosen at a k-point that splits degenerate levels, and in PBEsol unless another came close there, so a higher one may be the true one. Only the nearest neighbours are listed, so longer bonds may be left out.", "The remaining notes are on the crystal's structure and ground state.", "With spin–orbit coupling a gap in r²SCAN is usually too narrow, so it needn't be nearer the real one than the gap without."], "caution": "Some of these results are doubtful; see the notes after them.", "values": {"host_band_gap_eV": 5.37, "stable_charges": [3, 1, -1, -3], "further_charges_may_be_stable": true, "transition_levels": [{"charges": "+3/+1", "above_valence_band_eV": 0.22, "below_conduction_band_eV": 5.15}, {"charges": "+1/-1", "above_valence_band_eV": 1.25, "below_conduction_band_eV": 4.13}, {"charges": "-1/-3", "above_valence_band_eV": 1.68, "below_conduction_band_eV": 3.69}]}, "structure": {"cell": {"a": 18.464, "b": 4.461, "c": 4.288}, "sites": [["Bi", "4a", 0.1622, 0.1548, 0], ["B", "4a", 0.0016, 0.8245, 0.0808], ["B", "4a", 0.0723, 0.6717, 0.5529], ["B", "4a", 0.2128, 0.634, 0.5298], ["O", "4a", 0.0181, 0.8722, 0.7263], ["O", "4a", 0.0602, 0.3617, 0.628], ["O", "4a", 0.0679, 0.7365, 0.2231], ["O", "4a", 0.1458, 0.7572, 0.6621], ["O", "4a", 0.2116, 0.3093, 0.5374], ["O", "4a", 0.2244, 0.7466, 0.2114]], "relaxed_in": "r²SCAN", "starting_structure": "a calculated one from the Materials Project"}, "ground_state": {"method": "r²SCAN", "program": "our DFT code", "energy_above_hull_meV_per_atom": 0, "magnetic_order": "none"}, "notes_on_the_results": {"notes": ["VASP then ran HSE06 on eight of the defect's structures and on the perfect cell, with the atoms held. Those are the states that were stable in r²SCAN or might become so, and the hybrid hasn't tested any other charge. The valence-band top is the perfect cell's highest level, moved by r²SCAN's step from its k-point to the true top, and the gap of 5.4 eV is HSE06's by our DFT code. These values leave out spin–orbit coupling, which narrows the ground state's gap by 1.05 eV.", "As the Fermi level rises through the gap, the defect's charge goes from +3 to +1, then −1, then −3. (+3/+1) lies 0.22 eV above the valence-band top and 5.15 eV below the conduction-band bottom. It takes more than one electron at once, but there the charge +2 lies 0.05 eV higher, so near that a negative U isn't shown. (+1/−1) lies 1.25 eV above the valence-band top and 4.13 eV below the conduction-band bottom. It takes more than one electron at once (negative U), and there the charge 0 lies 0.26 eV higher. (−1/−3) lies 1.68 eV above the valence-band top and 3.69 eV below the conduction-band bottom. It takes more than one electron at once (negative U), and there the charge −2 lies 0.12 eV higher.", "Counting from the valence-band top, the study from r²SCAN's energies, in the same gap, has (+2/+1) at 0.63 eV; (+1/−2) unsettled at 1.26 eV; (−2/−3) at 2.04 eV. That study's energy at a charge of −2 isn't plain r²SCAN's, whose self-interaction tends to spread a carrier. The trapped hole's energy is taken from its orbital, as calculated in the same structure without that carrier.", "At a charge of −3, its 7 nearest O (at first 2.29 to 2.73 Å away) move about 0.05 Å outwards. At a charge of −1, its 7 nearest O (at first 2.29 to 2.73 Å away) move by up to 0.1 Å outwards and 0.2 Å inwards, and two O have formed a bond of 1.50 Å. At a charge of +1, with two unpaired electrons and 95% of the atoms' spin on two O, one O atom nearby moves 1.0 Å towards the site, and then has 1 O at 1.23 Å, while one other O atom moves 1.0 Å towards the site. At a charge of +3, one O atom nearby moves 2.6 Å, into the empty site, and then has 1 O at 1.34 Å, and 4 atoms have between them formed 2 O–O bonds of 1.34 to 1.40 Å.", "At a charge of +2, HSE06 leaves a force of 2.1 eV/Å, net of any in the perfect cell, on an atom of a localised state that misses being stable by 0.05 eV, so that state might gain up to some tenths of an eV by relaxing. With self-interaction taken out, the study in r²SCAN traps a hole 2.04 eV from the valence-band top, at a charge of −2. Methods can differ by half an eV or more on such a carrier, even on one structure.", "At a charge of −1 or above, the vacancy's holes can bond the anions around it in many ways. So further starting structures brought those anions together, or moved one towards the empty site. The most promising new structures, if any, were also relaxed in r²SCAN, and count where it finds them clearly lower. A still lower one isn't ruled out. That near the valence-band top, and at so high a charge, (+3/+1) may not lie in the gap at all, given the error of the correction for the cell's size.", "In the study in r²SCAN, the last hole at a charge of +3 is bound hardly more deeply, if at all, than one that traps itself in the perfect crystal, which gains 0.62 eV with its self-interaction avoided. So it may belong or pass to the host, and that charge may not be stable. In such a compound of Bi, HSE06's gap may be too wide as well as too narrow, and the levels' depths err with it.", "The remaining notes are on the crystal's structure and ground state.", "Without spin–orbit coupling, a wide gap in r²SCAN of an oxide of Bi is typically within about 10% of the measured edge of absorption."]}, "run_times": {"this_property": ["Our DFT code, r²SCAN single point (40 atoms, 30 k-points): 19 s on 4 vCPUs (AMD EPYC).", "Our DFT code, HSE06 single point with band energies (40 atoms, 18 k-points, bands at 5 k-points): 3.0 min on 16 vCPUs (AMD EPYC).", "Our DFT code, r²SCAN single point with band energies (40 atoms, 50 k-points, bands at 4 k-points): 15 s on 16 vCPUs (AMD EPYC).", "Our DFT code, r²SCAN DFPT Γ-point phonons, permittivity and Born charges with their ground state (40 atoms, 30 k-points, further k-points of its own for the field's response): 2.3 min on 16 vCPUs (AMD EPYC).", "pydefect, finite-size charge corrections, 79 runs: 2 to 27 s each on 4 vCPUs (AMD EPYC), summing to 5.0 min.", "Its runs, timed or not, include those on the perfect crystal, and the semilocal search for the defect's structures."]}}